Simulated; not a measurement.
{"material": "amorphous Zr₀.₇Al₀.₃O₁.₁₃N₀.₄₈ on 4H-SiC", "family": "amorphous insulators on GaN and silicon carbide", "design": {"channel": "4H-SiC", "host": "Zr", "guest": "Al", "share": 0.3, "nitrogen": 0.3}, "what": "one periodic stack of amorphous Zr₀.₇Al₀.₃O₁.₁₃N₀.₄₈ and 4H-SiC(0001), with two interfaces", "formula": "Al12Zr28C120H24N22O53Si120", "method": "Quenched from the melt with the learned potential PET-MAD, and partly relaxed in r²SCAN with the channel's inner planes held. The barriers use this stack's line-up, HSE06 edges for the channel, and dielectric-dependent PBE0 edges for the vibrating glass. The channel is two mirrored halves, whose backs are capped with hydrogen and face each other across a gap.", "check_against_measurements": {"summary": "Barriers for holes were compared with 18 photoemission values from three groups, mostly of simple oxides on GaN. A change of insulator within one group's values was 0.63 eV off, against 1.03 eV for predicting no change, but among the metal oxides alone it was hardly better than predicting no change. Barriers for electrons failed the same check (1.6 eV off, no better than no change), and oxynitrides, the interface's own dipole and the other properties are unchecked.", "properties": {"barrier for holes": {"bar": "missed, with an error in a change of 0.63 eV, where 0.5 was allowed and predicting no change gives 1.03", "least_change_taken_as_resolved": "0.65 eV"}}, "failed": {"barrier for electrons": "an error in a change of 1.63 eV, against a bar of 0.50 and 1.60 for predicting no change"}}, "known_limit": "Against 12 measured cases on GaN and SiC, ten of this method's conduction edges were within about 0.8 eV, as often high as low. MgO's was about 3 eV too low, and that of an oxide of Al and Ti 1.5 eV too high. So a change in the barrier for electrons between insulators was no better than predicting none.", "caveats": ["By our own rule, a cell is partly crystallised if its cations' strongest Bragg peak is over half a perfect crystal's. Glassy ones have 0.15 to 0.4 of it, and some lie between.", "The hybrid's gaps of these glasses can miss those of real films by about 2 eV either way. Silica's is 9.9 eV against a measured 8.9 (Afanas'ev and Stesmans, 2000), and MgO's barriers on GaN are 2.3 eV for holes and 0.1 for electrons, against a measured 1.2 and 2.8 (Supardan and colleagues, 2019)."], "quench_ps": 13.8, "partly_crystallised": false, "strongest_bragg_peak_of_the_cations": 0.415, "barriers_ev": {"electrons": -0.1, "holes": 1.164}, "r2scan_gap_at_one_k_point_ev": 1.869, "largest_force_left_ev_angstrom": 0.31, "structure_from_learned_potential": {"lattice_angstrom": [[9.228, 5.328, 0.0], [-9.228, 5.328, 0.0], [0.0, 0.0, 43.624]], "sites_fractional": [["Si", 0.0012, 0.5054, 0.629], ["Si", 0.1742, 0.8361, 0.6301], ["Si", 0.0021, 0.0034, 0.6286], ["Si", 0.1629, 0.3336, 0.6276], ["Si", 0.3348, 0.6684, 0.6265], ["Si", 0.3334, 0.1754, 0.6282], ["Si", 0.507, 0.5043, 0.6279], ["Si", 0.6703, 0.8401, 0.6279], ["Si", 0.5013, 0.0056, 0.6267], ["Si", 0.6687, 0.3397, 0.6306], ["Si", 0.8368, 0.673, 0.6284], ["Si", 0.8375, 0.1733, 0.6281], ["C", 0.1679, 0.6691, 0.6136], ["C", 0.3344, 0.0057, 0.6142], ["C", 0.1654, 0.1694, 0.6134], ["C", 0.3354, 0.4993, 0.6145], ["C", 0.5025, 0.8379, 0.6136], ["C", 0.5039, 0.3376, 0.6137], ["C", 0.6698, 0.6728, 0.6139], ["C", 0.8363, 0.0054, 0.6137], ["C", 0.6701, 0.1729, 0.6146], ["C", 0.8339, 0.5044, 0.6146], ["C", 0.0055, 0.8371, 0.6152], ["C", 0.0011, 0.3386, 0.6136], ["Si", 0.1662, 0.6671, 0.5706], ["Si", 0.333, 0.0007, 0.5707], ["Si", 0.1662, 0.1669, 0.5704], ["Si", 0.3335, 0.4991, 0.5706], ["Si", 0.5006, 0.8343, 0.5702], ["Si", 0.5012, 0.334, 0.5706], ["Si", 0.6672, 0.6675, 0.5705], ["Si", 0.8339, 0.001, 0.5705], ["Si", 0.6674, 0.1683, 0.5708], ["Si", 0.833, 0.5006, 0.571], ["Si", 0.0013, 0.8338, 0.5711], ["Si", 0.0, 0.3342, 0.5704], ["C", 0.1667, 0.5, 0.5562], ["C", 0.3333, 0.8333, 0.5562], ["C", 0.1667, 1.0, 0.5562], ["C", 0.3333, 0.3333, 0.5562], ["C", 0.5, 0.6667, 0.5562], ["C", 0.5, 0.1667, 0.5562], ["C", 0.6667, 0.5, 0.5562], ["C", 0.8333, 0.8333, 0.5562], ["C", 0.6667, 1.0, 0.5562], ["C", 0.8333, 0.3333, 0.5562], ["C", 0.0, 0.6667, 0.5562], ["C", 0.0, 0.1667, 0.5562], ["Si", 0.1667, 0.5, 0.5128], ["Si", 0.3333, 0.8333, 0.5128], ["Si", 0.1667, 1.0, 0.5128], ["Si", 0.3333, 0.3333, 0.5128], ["Si", 0.5, 0.6667, 0.5128], ["Si", 0.5, 0.1667, 0.5128], ["Si", 0.6667, 0.5, 0.5128], ["Si", 0.8333, 0.8333, 0.5128], ["Si", 0.6667, 1.0, 0.5128], ["Si", 0.8333, 0.3333, 0.5128], ["Si", 0.0, 0.6667, 0.5128], ["Si", 0.0, 0.1667, 0.5128], ["C", 0.1667, 0.6667, 0.4983], ["C", 0.3333, 0.0, 0.4983], ["C", 0.1667, 0.1667, 0.4983], ["C", 0.3333, 0.5, 0.4983], ["C", 0.5, 0.8333, 0.4983], ["C", 0.5, 0.3333, 0.4983], ["C", 0.6667, 0.6667, 0.4983], ["C", 0.8333, 0.0, 0.4983], ["C", 0.6667, 0.1667, 0.4983], ["C", 0.8333, 0.5, 0.4983], ["C", 0.0, 0.8333, 0.4983], ["C", 0.0, 0.3333, 0.4983], ["Si", 0.1667, 0.6667, 0.455], ["Si", 0.3333, 0.0, 0.455], ["Si", 0.1667, 0.1667, 0.455], ["Si", 0.3333, 0.5, 0.455], ["Si", 0.5, 0.8333, 0.455], ["Si", 0.5, 0.3333, 0.455], ["Si", 0.6667, 0.6667, 0.455], ["Si", 0.8333, 0.0, 0.455], ["Si", 0.6667, 0.1667, 0.455], ["Si", 0.8333, 0.5, 0.455], ["Si", 0.0, 0.8333, 0.455], ["Si", 0.0, 0.3333, 0.455], ["C", 1.0, 0.5, 0.4407], ["C", 0.1667, 0.8333, 0.4407], ["C", 0.0, 0.0, 0.4407], ["C", 0.1667, 0.3333, 0.4407], ["C", 0.3333, 0.6667, 0.4407], ["C", 0.3333, 0.1667, 0.4407], ["C", 0.5, 0.5, 0.4407], ["C", 0.6667, 0.8333, 0.4407], ["C", 0.5, 1.0, 0.4407], ["C", 0.6667, 0.3333, 0.4407], ["C", 0.8333, 0.6667, 0.4407], ["C", 0.8333, 0.1667, 0.4407], ["Si", 1.0, 0.5, 0.3973], ["Si", 0.1667, 0.8333, 0.3973], ["Si", 0.0, 0.0, 0.3973], ["Si", 0.1667, 0.3333, 0.3973], ["Si", 0.3333, 0.6667, 0.3973], ["Si", 0.3333, 0.1667, 0.3973], ["Si", 0.5, 0.5, 0.3973], ["Si", 0.6667, 0.8333, 0.3973], ["Si", 0.5, 1.0, 0.3973], ["Si", 0.6667, 0.3333, 0.3973], ["Si", 0.8333, 0.6667, 0.3973], ["Si", 0.8333, 0.1667, 0.3973], ["C", 0.1667, 0.6667, 0.3829], ["C", 0.3333, 0.0, 0.3829], ["C", 0.1667, 0.1667, 0.3829], ["C", 0.3333, 0.5, 0.3829], ["C", 0.5, 0.8333, 0.3829], ["C", 0.5, 0.3333, 0.3829], ["C", 0.6667, 0.6667, 0.3829], ["C", 0.8333, 0.0, 0.3829], ["C", 0.6667, 0.1667, 0.3829], ["C", 0.8333, 0.5, 0.3829], ["C", 0.0, 0.8333, 0.3829], ["C", 0.0, 0.3333, 0.3829], ["H", 0.1667, 0.6667, 0.3583], ["H", 0.3333, 0.0, 0.3583], ["H", 0.1667, 0.1667, 0.3583], ["H", 0.3333, 0.5, 0.3583], ["H", 0.5, 0.8333, 0.3583], ["H", 0.5, 0.3333, 0.3583], ["H", 0.6667, 0.6667, 0.3583], ["H", 0.8333, 0.0, 0.3583], ["H", 0.6667, 0.1667, 0.3583], ["H", 0.8333, 0.5, 0.3583], ["H", 0.0, 0.8333, 0.3583], ["H", 0.0, 0.3333, 0.3583], ["Si", 0.9989, 0.5007, 0.9985], ["Si", 0.163, 0.8398, 0.0012], ["Si", 0.9947, 0.0035, 0.9982], ["Si", 0.1638, 0.331, 0.0008], ["Si", 0.3303, 0.6647, 0.0013], ["Si", 0.328, 0.1646, 0.998], ["Si", 0.4991, 0.4991, 0.9983], ["Si", 0.6595, 0.8342, 0.9967], ["Si", 0.4961, 0.0037, 0.0018], ["Si", 0.6664, 0.3356, 0.9996], ["Si", 0.8303, 0.6677, 0.9987], ["Si", 0.8338, 0.169, 0.0008], ["C", 0.1642, 0.6692, 0.0135], ["C", 0.3302, 0.0026, 0.0153], ["C", 0.1634, 0.1655, 0.0142], ["C", 0.3319, 0.4985, 0.0142], ["C", 0.4962, 0.834, 0.0142], ["C", 0.4975, 0.3316, 0.0128], ["C", 0.6636, 0.6681, 0.0128], ["C", 0.8279, 0.9993, 0.0134], ["C", 0.6665, 0.1696, 0.0142], ["C", 0.832, 0.5021, 0.0138], ["C", 0.9938, 0.8352, 0.0141], ["C", 0.9999, 0.3353, 0.0148], ["Si", 0.166, 0.667, 0.0574], ["Si", 0.3326, 0.0007, 0.0581], ["Si", 0.166, 0.1661, 0.0574], ["Si", 0.3334, 0.4995, 0.0577], ["Si", 0.4998, 0.8333, 0.0576], ["Si", 0.4995, 0.333, 0.057], ["Si", 0.6663, 0.6672, 0.0568], ["Si", 0.8324, 0.9993, 0.0571], ["Si", 0.667, 0.1676, 0.0578], ["Si", 0.8331, 0.5006, 0.0573], ["Si", 0.9984, 0.8336, 0.0575], ["Si", 0.0001, 0.3338, 0.0578], ["C", 0.1667, 0.5, 0.072], ["C", 0.3333, 0.8333, 0.072], ["C", 0.1667, 1.0, 0.072], ["C", 0.3333, 0.3333, 0.072], ["C", 0.5, 0.6667, 0.072], ["C", 0.5, 0.1667, 0.072], ["C", 0.6667, 0.5, 0.072], ["C", 0.8333, 0.8333, 0.072], ["C", 0.6667, 1.0, 0.072], ["C", 0.8333, 0.3333, 0.072], ["C", 0.0, 0.6667, 0.072], ["C", 0.0, 0.1667, 0.072], ["Si", 0.1667, 0.5, 0.1154], ["Si", 0.3333, 0.8333, 0.1154], ["Si", 0.1667, 1.0, 0.1154], ["Si", 0.3333, 0.3333, 0.1154], ["Si", 0.5, 0.6667, 0.1154], ["Si", 0.5, 0.1667, 0.1154], ["Si", 0.6667, 0.5, 0.1154], ["Si", 0.8333, 0.8333, 0.1154], ["Si", 0.6667, 1.0, 0.1154], ["Si", 0.8333, 0.3333, 0.1154], ["Si", 0.0, 0.6667, 0.1154], ["Si", 0.0, 0.1667, 0.1154], ["C", 0.1667, 0.6667, 0.1299], ["C", 0.3333, 0.0, 0.1299], ["C", 0.1667, 0.1667, 0.1299], ["C", 0.3333, 0.5, 0.1299], ["C", 0.5, 0.8333, 0.1299], ["C", 0.5, 0.3333, 0.1299], ["C", 0.6667, 0.6667, 0.1299], ["C", 0.8333, 0.0, 0.1299], ["C", 0.6667, 0.1667, 0.1299], ["C", 0.8333, 0.5, 0.1299], ["C", 0.0, 0.8333, 0.1299], ["C", 0.0, 0.3333, 0.1299], ["Si", 0.1667, 0.6667, 0.1732], ["Si", 0.3333, 0.0, 0.1732], ["Si", 0.1667, 0.1667, 0.1732], ["Si", 0.3333, 0.5, 0.1732], ["Si", 0.5, 0.8333, 0.1732], ["Si", 0.5, 0.3333, 0.1732], ["Si", 0.6667, 0.6667, 0.1732], ["Si", 0.8333, 0.0, 0.1732], ["Si", 0.6667, 0.1667, 0.1732], ["Si", 0.8333, 0.5, 0.1732], ["Si", 0.0, 0.8333, 0.1732], ["Si", 0.0, 0.3333, 0.1732], ["C", 1.0, 0.5, 0.1875], ["C", 0.1667, 0.8333, 0.1875], ["C", 0.0, 0.0, 0.1875], ["C", 0.1667, 0.3333, 0.1875], ["C", 0.3333, 0.6667, 0.1875], ["C", 0.3333, 0.1667, 0.1875], ["C", 0.5, 0.5, 0.1875], ["C", 0.6667, 0.8333, 0.1875], ["C", 0.5, 1.0, 0.1875], ["C", 0.6667, 0.3333, 0.1875], ["C", 0.8333, 0.6667, 0.1875], ["C", 0.8333, 0.1667, 0.1875], ["Si", 1.0, 0.5, 0.2309], ["Si", 0.1667, 0.8333, 0.2309], ["Si", 0.0, 0.0, 0.2309], ["Si", 0.1667, 0.3333, 0.2309], ["Si", 0.3333, 0.6667, 0.2309], ["Si", 0.3333, 0.1667, 0.2309], ["Si", 0.5, 0.5, 0.2309], ["Si", 0.6667, 0.8333, 0.2309], ["Si", 0.5, 1.0, 0.2309], ["Si", 0.6667, 0.3333, 0.2309], ["Si", 0.8333, 0.6667, 0.2309], ["Si", 0.8333, 0.1667, 0.2309], ["C", 0.1667, 0.6667, 0.2453], ["C", 0.3333, 0.0, 0.2453], ["C", 0.1667, 0.1667, 0.2453], ["C", 0.3333, 0.5, 0.2453], ["C", 0.5, 0.8333, 0.2453], ["C", 0.5, 0.3333, 0.2453], ["C", 0.6667, 0.6667, 0.2453], ["C", 0.8333, 0.0, 0.2453], ["C", 0.6667, 0.1667, 0.2453], ["C", 0.8333, 0.5, 0.2453], ["C", 0.0, 0.8333, 0.2453], ["C", 0.0, 0.3333, 0.2453], ["H", 0.1667, 0.6667, 0.2699], ["H", 0.3333, 0.0, 0.2699], ["H", 0.1667, 0.1667, 0.2699], ["H", 0.3333, 0.5, 0.2699], ["H", 0.5, 0.8333, 0.2699], ["H", 0.5, 0.3333, 0.2699], ["H", 0.6667, 0.6667, 0.2699], ["H", 0.8333, 0.0, 0.2699], ["H", 0.6667, 0.1667, 0.2699], ["H", 0.8333, 0.5, 0.2699], ["H", 0.0, 0.8333, 0.2699], ["H", 0.0, 0.3333, 0.2699], ["N", 0.709, 0.6636, 0.8993], ["Zr", 0.8756, 0.1678, 0.7573], ["Zr", 0.8624, 0.8576, 0.6991], ["N", 0.8721, 0.5329, 0.904], ["O", 0.4575, 0.0918, 0.7787], ["Zr", 0.9807, 0.501, 0.7511], ["O", 0.3245, 0.9793, 0.7271], ["N", 0.8191, 0.5083, 0.7225], ["O", 0.7734, 0.8654, 0.8405], ["O", 0.5356, 0.9638, 0.8983], ["Zr", 0.2862, 0.7497, 0.6982], ["O", 0.6168, 0.1385, 0.7216], ["Zr", 0.2489, 0.4601, 0.8672], ["O", 0.8332, 0.328, 0.7787], ["O", 0.4898, 0.0094, 0.9644], ["O", 0.1617, 0.2516, 0.7224], ["N", 0.8276, 0.2367, 0.9064], ["O", 0.5219, 0.5062, 0.6661], ["Zr", 0.4621, 0.8526, 0.9379], ["N", 0.7002, 0.7455, 0.7818], ["N", 0.6646, 0.6579, 0.7182], ["O", 0.9577, 0.7519, 0.8497], ["O", 0.45, 0.3032, 0.7239], ["O", 0.0211, 0.2896, 0.851], ["N", 0.9567, 0.3414, 0.7209], ["Zr", 0.7416, 0.5925, 0.7567], ["O", 0.5403, 0.8572, 0.847], ["Zr", 0.6626, 0.0015, 0.695], ["O", 0.3336, 0.6553, 0.9629], ["Zr", 0.4621, 0.1558, 0.6932], ["Al", 0.7972, 0.5887, 0.8682], ["Zr", 0.3348, 0.8097, 0.8723], ["Al", 0.1464, 0.8694, 0.7451], ["O", 0.8282, 0.6672, 0.9599], ["N", 0.6713, 0.3488, 0.6712], ["O", 0.5667, 0.3128, 0.899], ["O", 0.9935, 0.5012, 0.6663], ["N", 0.9942, 0.0142, 0.9583], ["Al", 0.234, 0.3284, 0.7589], ["O", 0.1474, 0.323, 0.6662], ["O", 0.9942, 0.0007, 0.6661], ["O", 0.8265, 0.6787, 0.6664], ["Zr", 0.0494, 0.6412, 0.824], ["N", 0.147, 0.5887, 0.8596], ["Al", 0.4518, 0.2417, 0.7621], ["Zr", 0.3829, 0.2364, 0.8776], ["O", 0.8452, 0.1826, 0.6665], ["O", 0.8465, 0.1887, 0.9629], ["O", 0.3358, 0.5505, 0.7155], ["O", 0.1817, 0.1186, 0.903], ["Zr", 0.5944, 0.6947, 0.8649], ["O", 0.3907, 0.4937, 0.7704], ["O", 0.152, 0.8571, 0.9639], ["Zr", 0.5061, 0.6813, 0.743], ["Zr", 0.8125, 0.8382, 0.9317], ["Zr", 0.6957, 0.2905, 0.8154], ["O", 0.1647, 0.3283, 0.9624], ["O", 0.7214, 0.1286, 0.8322], ["Zr", 0.9874, 0.1812, 0.9277], ["O", 0.39, 0.4186, 0.8976], ["O", 0.1275, 0.3868, 0.9069], ["O", 0.2962, 0.2248, 0.7806], ["Al", 0.001, 0.2208, 0.6959], ["O", 0.0812, 0.2955, 0.7798], ["N", 0.3361, 0.2013, 0.6668], ["N", 0.6471, 0.8369, 0.957], ["N", 0.2766, 0.8237, 0.8233], ["O", 0.6814, 0.858, 0.6657], ["O", 0.0834, 0.0145, 0.8367], ["O", 0.3909, 0.5909, 0.8285], ["O", 0.1388, 0.5766, 0.7897], ["Zr", 0.3328, 0.3738, 0.6927], ["O", 0.2804, 0.9982, 0.8666], ["Al", 0.4997, 0.9912, 0.7501], ["O", 0.4801, 0.2254, 0.8324], ["N", 0.992, 0.4964, 0.9595], ["Al", 0.8301, 0.3331, 0.9435], ["Al", 0.3177, 0.6842, 0.8057], ["O", 0.1429, 0.7024, 0.7342], ["Zr", 0.6583, 0.9072, 0.8061], ["N", 0.8534, 0.0427, 0.7171], ["Al", 0.6901, 0.5302, 0.6896], ["Zr", 0.0791, 0.1962, 0.8211], ["Zr", 0.0495, 0.6806, 0.9326], ["Al", 0.1556, 0.0119, 0.9408], ["O", 0.1269, 0.9153, 0.7838], ["N", 0.4963, 0.4889, 0.9587], ["N", 0.8437, 0.4546, 0.8412], ["Zr", 0.2911, 0.0179, 0.8163], ["O", 0.337, 0.6674, 0.6633], ["O", 0.8996, 0.0316, 0.7936], ["N", 0.863, 0.0019, 0.8992], ["O", 0.4566, 0.7937, 0.7802], ["O", 0.1983, 0.8319, 0.6673], ["Zr", 0.7287, 0.0582, 0.8779], ["Al", 0.8506, 0.3951, 0.6926], ["Zr", 0.645, 0.4814, 0.9282], ["O", 0.5986, 0.3966, 0.7803], ["O", 0.6816, 0.3417, 0.9608], ["Zr", 0.9448, 0.4189, 0.8784], ["O", 0.9851, 0.8455, 0.7298], ["N", 0.2847, 0.3111, 0.8416], ["Zr", 0.3273, 0.4866, 0.9364], ["N", 0.4884, 0.8494, 0.7206], ["O", 0.03, 0.8567, 0.9125], ["N", 0.2543, 0.7754, 0.9148], ["O", 0.6702, 0.0357, 0.77], ["O", 0.3102, 0.1472, 0.9609], ["Al", 0.0892, 0.9505, 0.8767], ["O", 0.5061, 0.0151, 0.665], ["Zr", 0.9, 0.8352, 0.8075], ["O", 0.4078, 0.6583, 0.8926], ["O", 0.9117, 0.6469, 0.7862], ["N", 0.6324, 0.5485, 0.8417], ["Zr", 0.4621, 0.4402, 0.8132]]}, "structure_after_r2scan": {"lattice_angstrom": [[9.228, 5.328, 0.0], [-9.228, 5.328, 0.0], [0.0, 0.0, 43.624]], "sites_fractional": [["Si", 0.0003, 0.5009, 0.6287], ["Si", 0.1692, 0.8324, 0.6289], ["Si", 0.0018, 0.0028, 0.6288], ["Si", 0.1626, 0.33, 0.6271], ["Si", 0.3324, 0.6641, 0.6285], ["Si", 0.334, 0.1689, 0.6278], ["Si", 0.5057, 0.4997, 0.6283], ["Si", 0.6695, 0.8342, 0.6278], ["Si", 0.4982, 0.9976, 0.6271], ["Si", 0.6684, 0.3347, 0.6304], ["Si", 0.8353, 0.6676, 0.6279], ["Si", 0.8354, 0.1682, 0.628], ["C", 0.1672, 0.6656, 0.6138], ["C", 0.3336, 0.0003, 0.6138], ["C", 0.1662, 0.1663, 0.6133], ["C", 0.3347, 0.4976, 0.6152], ["C", 0.5005, 0.8317, 0.6142], ["C", 0.5033, 0.3339, 0.6137], ["C", 0.6684, 0.6677, 0.6138], ["C", 0.835, 0.0016, 0.6138], ["C", 0.667, 0.1666, 0.615], ["C", 0.8336, 0.5005, 0.6142], ["C", 0.0022, 0.835, 0.6151], ["C", 0.9996, 0.3339, 0.6135], ["Si", 0.1665, 0.6663, 0.5707], ["Si", 0.3332, 1.0, 0.5705], ["Si", 0.1663, 0.1662, 0.5703], ["Si", 0.3335, 0.4993, 0.5709], ["Si", 0.4999, 0.8329, 0.5706], ["Si", 0.5011, 0.3335, 0.5707], ["Si", 0.6668, 0.6665, 0.5705], ["Si", 0.8338, 0.0005, 0.5705], ["Si", 0.6667, 0.167, 0.5709], ["Si", 0.8329, 0.4999, 0.5709], ["Si", 0.0005, 0.8336, 0.571], ["Si", 0.9998, 0.3333, 0.5704], ["C", 0.1667, 0.5, 0.5562], ["C", 0.3333, 0.8333, 0.5562], ["C", 0.1667, 1.0, 0.5562], ["C", 0.3333, 0.3333, 0.5562], ["C", 0.5, 0.6667, 0.5562], ["C", 0.5, 0.1667, 0.5562], ["C", 0.6667, 0.5, 0.5562], ["C", 0.8333, 0.8333, 0.5562], ["C", 0.6667, 1.0, 0.5562], ["C", 0.8333, 0.3333, 0.5562], ["C", 0.0, 0.6667, 0.5562], ["C", 0.0, 0.1667, 0.5562], ["Si", 0.1667, 0.5, 0.5128], ["Si", 0.3333, 0.8333, 0.5128], ["Si", 0.1667, 1.0, 0.5128], ["Si", 0.3333, 0.3333, 0.5128], ["Si", 0.5, 0.6667, 0.5128], ["Si", 0.5, 0.1667, 0.5128], ["Si", 0.6667, 0.5, 0.5128], ["Si", 0.8333, 0.8333, 0.5128], ["Si", 0.6667, 1.0, 0.5128], ["Si", 0.8333, 0.3333, 0.5128], ["Si", 0.0, 0.6667, 0.5128], ["Si", 0.0, 0.1667, 0.5128], ["C", 0.1667, 0.6667, 0.4983], ["C", 0.3333, 0.0, 0.4983], ["C", 0.1667, 0.1667, 0.4983], ["C", 0.3333, 0.5, 0.4983], ["C", 0.5, 0.8333, 0.4983], ["C", 0.5, 0.3333, 0.4983], ["C", 0.6667, 0.6667, 0.4983], ["C", 0.8333, 0.0, 0.4983], ["C", 0.6667, 0.1667, 0.4983], ["C", 0.8333, 0.5, 0.4983], ["C", 0.0, 0.8333, 0.4983], ["C", 0.0, 0.3333, 0.4983], ["Si", 0.1667, 0.6667, 0.455], ["Si", 0.3333, 0.0, 0.455], ["Si", 0.1667, 0.1667, 0.455], ["Si", 0.3333, 0.5, 0.455], ["Si", 0.5, 0.8333, 0.455], ["Si", 0.5, 0.3333, 0.455], ["Si", 0.6667, 0.6667, 0.455], ["Si", 0.8333, 0.0, 0.455], ["Si", 0.6667, 0.1667, 0.455], ["Si", 0.8333, 0.5, 0.455], ["Si", 0.0, 0.8333, 0.455], ["Si", 0.0, 0.3333, 0.455], ["C", 1.0, 0.5, 0.4407], ["C", 0.1667, 0.8333, 0.4407], ["C", 0.0, 0.0, 0.4407], ["C", 0.1667, 0.3333, 0.4407], ["C", 0.3333, 0.6667, 0.4407], ["C", 0.3333, 0.1667, 0.4407], ["C", 0.5, 0.5, 0.4407], ["C", 0.6667, 0.8333, 0.4407], ["C", 0.5, 1.0, 0.4407], ["C", 0.6667, 0.3333, 0.4407], ["C", 0.8333, 0.6667, 0.4407], ["C", 0.8333, 0.1667, 0.4407], ["Si", 1.0, 0.5, 0.3973], ["Si", 0.1667, 0.8333, 0.3973], ["Si", 0.0, 0.0, 0.3973], ["Si", 0.1667, 0.3333, 0.3973], ["Si", 0.3333, 0.6667, 0.3973], ["Si", 0.3333, 0.1667, 0.3973], ["Si", 0.5, 0.5, 0.3973], ["Si", 0.6667, 0.8333, 0.3973], ["Si", 0.5, 1.0, 0.3973], ["Si", 0.6667, 0.3333, 0.3973], ["Si", 0.8333, 0.6667, 0.3973], ["Si", 0.8333, 0.1667, 0.3973], ["C", 0.1667, 0.6667, 0.3829], ["C", 0.3333, 0.0, 0.3829], ["C", 0.1667, 0.1667, 0.3829], ["C", 0.3333, 0.5, 0.3829], ["C", 0.5, 0.8333, 0.3829], ["C", 0.5, 0.3333, 0.3829], ["C", 0.6667, 0.6667, 0.3829], ["C", 0.8333, 0.0, 0.3829], ["C", 0.6667, 0.1667, 0.3829], ["C", 0.8333, 0.5, 0.3829], ["C", 0.0, 0.8333, 0.3829], ["C", 0.0, 0.3333, 0.3829], ["H", 0.1667, 0.6667, 0.3583], ["H", 0.3333, 0.0, 0.3583], ["H", 0.1667, 0.1667, 0.3583], ["H", 0.3333, 0.5, 0.3583], ["H", 0.5, 0.8333, 0.3583], ["H", 0.5, 0.3333, 0.3583], ["H", 0.6667, 0.6667, 0.3583], ["H", 0.8333, 0.0, 0.3583], ["H", 0.6667, 0.1667, 0.3583], ["H", 0.8333, 0.5, 0.3583], ["H", 0.0, 0.8333, 0.3583], ["H", 0.0, 0.3333, 0.3583], ["Si", 0.0009, 0.4993, 0.9989], ["Si", 0.1654, 0.8375, 0.0012], ["Si", 0.9979, 0.0018, 0.9984], ["Si", 0.1649, 0.3299, 0.0012], ["Si", 0.3325, 0.6635, 0.0015], ["Si", 0.3293, 0.1628, 0.9984], ["Si", 0.5007, 0.4977, 0.9989], ["Si", 0.6626, 0.8327, 0.9974], ["Si", 0.497, 0.0011, 0.0017], ["Si", 0.6685, 0.3342, 0.9996], ["Si", 0.8315, 0.665, 0.9991], ["Si", 0.8351, 0.1687, 0.0008], ["C", 0.1667, 0.6682, 0.0136], ["C", 0.3318, 0.001, 0.0153], ["C", 0.1652, 0.1648, 0.0144], ["C", 0.3332, 0.4972, 0.0145], ["C", 0.4984, 0.8327, 0.0144], ["C", 0.4992, 0.3302, 0.0129], ["C", 0.6655, 0.6667, 0.0132], ["C", 0.8307, 0.9992, 0.0133], ["C", 0.6672, 0.1677, 0.0141], ["C", 0.8335, 0.5002, 0.0141], ["C", 0.9963, 0.8335, 0.014], ["C", 0.001, 0.3339, 0.0151], ["Si", 0.1664, 0.6669, 0.0575], ["Si", 0.3328, 0.0003, 0.058], ["Si", 0.1661, 0.1658, 0.0575], ["Si", 0.3335, 0.4992, 0.0578], ["Si", 0.5, 0.833, 0.0576], ["Si", 0.4998, 0.3325, 0.057], ["Si", 0.6665, 0.6668, 0.0569], ["Si", 0.8329, 0.9994, 0.0571], ["Si", 0.6669, 0.1672, 0.0577], ["Si", 0.8332, 0.5001, 0.0573], ["Si", 0.9987, 0.8334, 0.0574], ["Si", 0.0002, 0.3335, 0.0579], ["C", 0.1667, 0.5, 0.072], ["C", 0.3333, 0.8333, 0.072], ["C", 0.1667, 1.0, 0.072], ["C", 0.3333, 0.3333, 0.072], ["C", 0.5, 0.6667, 0.072], ["C", 0.5, 0.1667, 0.072], ["C", 0.6667, 0.5, 0.072], ["C", 0.8333, 0.8333, 0.072], ["C", 0.6667, 1.0, 0.072], ["C", 0.8333, 0.3333, 0.072], ["C", 0.0, 0.6667, 0.072], ["C", 0.0, 0.1667, 0.072], ["Si", 0.1667, 0.5, 0.1154], ["Si", 0.3333, 0.8333, 0.1154], ["Si", 0.1667, 1.0, 0.1154], ["Si", 0.3333, 0.3333, 0.1154], ["Si", 0.5, 0.6667, 0.1154], ["Si", 0.5, 0.1667, 0.1154], ["Si", 0.6667, 0.5, 0.1154], ["Si", 0.8333, 0.8333, 0.1154], ["Si", 0.6667, 1.0, 0.1154], ["Si", 0.8333, 0.3333, 0.1154], ["Si", 0.0, 0.6667, 0.1154], ["Si", 0.0, 0.1667, 0.1154], ["C", 0.1667, 0.6667, 0.1299], ["C", 0.3333, 0.0, 0.1299], ["C", 0.1667, 0.1667, 0.1299], ["C", 0.3333, 0.5, 0.1299], ["C", 0.5, 0.8333, 0.1299], ["C", 0.5, 0.3333, 0.1299], ["C", 0.6667, 0.6667, 0.1299], ["C", 0.8333, 0.0, 0.1299], ["C", 0.6667, 0.1667, 0.1299], ["C", 0.8333, 0.5, 0.1299], ["C", 0.0, 0.8333, 0.1299], ["C", 0.0, 0.3333, 0.1299], ["Si", 0.1667, 0.6667, 0.1732], ["Si", 0.3333, 0.0, 0.1732], ["Si", 0.1667, 0.1667, 0.1732], ["Si", 0.3333, 0.5, 0.1732], ["Si", 0.5, 0.8333, 0.1732], ["Si", 0.5, 0.3333, 0.1732], ["Si", 0.6667, 0.6667, 0.1732], ["Si", 0.8333, 0.0, 0.1732], ["Si", 0.6667, 0.1667, 0.1732], ["Si", 0.8333, 0.5, 0.1732], ["Si", 0.0, 0.8333, 0.1732], ["Si", 0.0, 0.3333, 0.1732], ["C", 1.0, 0.5, 0.1875], ["C", 0.1667, 0.8333, 0.1875], ["C", 0.0, 0.0, 0.1875], ["C", 0.1667, 0.3333, 0.1875], ["C", 0.3333, 0.6667, 0.1875], ["C", 0.3333, 0.1667, 0.1875], ["C", 0.5, 0.5, 0.1875], ["C", 0.6667, 0.8333, 0.1875], ["C", 0.5, 1.0, 0.1875], ["C", 0.6667, 0.3333, 0.1875], ["C", 0.8333, 0.6667, 0.1875], ["C", 0.8333, 0.1667, 0.1875], ["Si", 1.0, 0.5, 0.2309], ["Si", 0.1667, 0.8333, 0.2309], ["Si", 0.0, 0.0, 0.2309], ["Si", 0.1667, 0.3333, 0.2309], ["Si", 0.3333, 0.6667, 0.2309], ["Si", 0.3333, 0.1667, 0.2309], ["Si", 0.5, 0.5, 0.2309], ["Si", 0.6667, 0.8333, 0.2309], ["Si", 0.5, 1.0, 0.2309], ["Si", 0.6667, 0.3333, 0.2309], ["Si", 0.8333, 0.6667, 0.2309], ["Si", 0.8333, 0.1667, 0.2309], ["C", 0.1667, 0.6667, 0.2453], ["C", 0.3333, 0.0, 0.2453], ["C", 0.1667, 0.1667, 0.2453], ["C", 0.3333, 0.5, 0.2453], ["C", 0.5, 0.8333, 0.2453], ["C", 0.5, 0.3333, 0.2453], ["C", 0.6667, 0.6667, 0.2453], ["C", 0.8333, 0.0, 0.2453], ["C", 0.6667, 0.1667, 0.2453], ["C", 0.8333, 0.5, 0.2453], ["C", 0.0, 0.8333, 0.2453], ["C", 0.0, 0.3333, 0.2453], ["H", 0.1667, 0.6667, 0.2699], ["H", 0.3333, 0.0, 0.2699], ["H", 0.1667, 0.1667, 0.2699], ["H", 0.3333, 0.5, 0.2699], ["H", 0.5, 0.8333, 0.2699], ["H", 0.5, 0.3333, 0.2699], ["H", 0.6667, 0.6667, 0.2699], ["H", 0.8333, 0.0, 0.2699], ["H", 0.6667, 0.1667, 0.2699], ["H", 0.8333, 0.5, 0.2699], ["H", 0.0, 0.8333, 0.2699], ["H", 0.0, 0.3333, 0.2699], ["N", 0.7207, 0.6533, 0.9002], ["Zr", 0.8996, 0.1613, 0.7567], ["Zr", 0.8659, 0.8442, 0.6988], ["N", 0.881, 0.5173, 0.9045], ["O", 0.4611, 0.0808, 0.7754], ["Zr", 0.9937, 0.4861, 0.7482], ["O", 0.3117, 0.9704, 0.7216], ["N", 0.8289, 0.4938, 0.7219], ["O", 0.7939, 0.8524, 0.8399], ["O", 0.5385, 0.9609, 0.8989], ["Zr", 0.2898, 0.7776, 0.6966], ["O", 0.62, 0.1213, 0.7218], ["Zr", 0.2667, 0.445, 0.8672], ["O", 0.8558, 0.3246, 0.778], ["O", 0.4884, 0.0009, 0.9643], ["O", 0.1585, 0.2267, 0.7212], ["N", 0.8388, 0.2338, 0.9068], ["O", 0.5193, 0.4959, 0.6665], ["Zr", 0.4714, 0.8488, 0.9379], ["N", 0.7085, 0.7367, 0.7814], ["N", 0.6772, 0.6512, 0.7179], ["O", 0.9807, 0.7446, 0.8507], ["O", 0.4663, 0.2959, 0.7231], ["O", 0.0511, 0.2828, 0.8489], ["N", 0.9658, 0.3243, 0.7191], ["Zr", 0.7711, 0.5975, 0.7548], ["O", 0.5683, 0.8589, 0.8494], ["Zr", 0.6635, 0.9854, 0.6953], ["O", 0.3393, 0.6527, 0.9632], ["Zr", 0.4714, 0.1491, 0.694], ["Al", 0.8141, 0.5783, 0.8688], ["Zr", 0.3481, 0.7919, 0.8713], ["Al", 0.1498, 0.8643, 0.7444], ["O", 0.8282, 0.6621, 0.9607], ["N", 0.6747, 0.3396, 0.671], ["O", 0.5751, 0.2959, 0.8999], ["O", 0.9929, 0.4931, 0.6656], ["N", 0.9981, 0.0084, 0.9582], ["Al", 0.2584, 0.3557, 0.7552], ["O", 0.1496, 0.3153, 0.6655], ["O", 0.9965, 0.0118, 0.6667], ["O", 0.8269, 0.6689, 0.6661], ["Zr", 0.0683, 0.6258, 0.8227], ["N", 0.1643, 0.5739, 0.8588], ["Al", 0.4698, 0.2438, 0.7618], ["Zr", 0.3975, 0.2208, 0.8768], ["O", 0.8413, 0.1745, 0.6668], ["O", 0.8478, 0.19, 0.9629], ["O", 0.3585, 0.4933, 0.7253], ["O", 0.2, 0.102, 0.9013], ["Zr", 0.6145, 0.691, 0.8656], ["O", 0.3856, 0.5248, 0.7794], ["O", 0.1572, 0.8525, 0.9636], ["Zr", 0.5275, 0.6796, 0.7455], ["Zr", 0.8172, 0.8305, 0.9326], ["Zr", 0.7168, 0.2864, 0.815], ["O", 0.1657, 0.3272, 0.9629], ["O", 0.7425, 0.1256, 0.8323], ["Zr", 0.9855, 0.1753, 0.9291], ["O", 0.4018, 0.4034, 0.8995], ["O", 0.1366, 0.3731, 0.9063], ["O", 0.3264, 0.2569, 0.7781], ["Al", 0.0022, 0.1915, 0.6935], ["O", 0.0992, 0.2927, 0.7777], ["N", 0.3397, 0.183, 0.6666], ["N", 0.653, 0.8332, 0.9577], ["N", 0.2925, 0.8045, 0.8222], ["O", 0.6827, 0.8456, 0.6655], ["O", 0.105, 0.0069, 0.8359], ["O", 0.4179, 0.594, 0.8332], ["O", 0.1525, 0.5673, 0.7872], ["Zr", 0.3272, 0.3453, 0.6913], ["O", 0.2962, 0.9807, 0.8656], ["Al", 0.5247, 0.9784, 0.7535], ["O", 0.4997, 0.2032, 0.8318], ["N", 0.9985, 0.4959, 0.96], ["Al", 0.8375, 0.342, 0.9419], ["Al", 0.3376, 0.6555, 0.8017], ["O", 0.1514, 0.6991, 0.7328], ["Zr", 0.6821, 0.9076, 0.8076], ["N", 0.8515, 0.0211, 0.7171], ["Al", 0.692, 0.517, 0.6894], ["Zr", 0.1108, 0.1928, 0.8182], ["Zr", 0.0592, 0.6765, 0.9321], ["Al", 0.1619, 0.0068, 0.9403], ["O", 0.1473, 0.9195, 0.7827], ["N", 0.4968, 0.4859, 0.9593], ["N", 0.8628, 0.4478, 0.8415], ["Zr", 0.3103, 0.9988, 0.816], ["O", 0.3295, 0.6633, 0.6659], ["O", 0.9198, 0.0245, 0.7936], ["N", 0.8587, 0.9923, 0.9005], ["O", 0.4814, 0.8055, 0.7816], ["O", 0.1811, 0.8296, 0.6661], ["Zr", 0.7319, 0.0549, 0.8788], ["Al", 0.8545, 0.3763, 0.691], ["Zr", 0.6345, 0.467, 0.9282], ["O", 0.6193, 0.3975, 0.7798], ["O", 0.6857, 0.3415, 0.9608], ["Zr", 0.9653, 0.4134, 0.8786], ["O", 0.9751, 0.8201, 0.7322], ["N", 0.3127, 0.3065, 0.8407], ["Zr", 0.3298, 0.4825, 0.9365], ["N", 0.4916, 0.8343, 0.7223], ["O", 0.0343, 0.8483, 0.9121], ["N", 0.2594, 0.7613, 0.9137], ["O", 0.6959, 0.0406, 0.7719], ["O", 0.3107, 0.1442, 0.9614], ["Al", 0.1069, 0.9322, 0.8755], ["O", 0.4951, 0.9922, 0.666], ["Zr", 0.9213, 0.8291, 0.8082], ["O", 0.4233, 0.6489, 0.8947], ["O", 0.9293, 0.6485, 0.7875], ["N", 0.65, 0.5393, 0.8429], ["Zr", 0.4863, 0.4472, 0.8127]]}, "definitions": "The barrier for holes is the channel's valence edge less the insulator's, and that for electrons is the insulator's conduction edge less the channel's. By our own rule, the glass's valence edge passes over one filled level for every 20 anions, which in oxides usually puts it 0.2 to 0.7 eV under the highest, and with nitrogen can put it further. Its conduction edge passes over up to as many empty levels that are spread over fewer than ten atoms.", "run_times": ["r²SCAN and HSE06 on the channel's crystal (8 atoms): 8 s on 16 vCPUs (Intel Xeon).", "melt, quench and vibrations of the glass with PET-MAD, 6 runs (107 atoms): 2,215 to 2,311 s each on 4 vCPUs (AMD EPYC).", "r²SCAN relaxation of the glass in the DFT code, 6 runs (107 atoms): 127 to 222 s each on 16 vCPUs (AMD EPYC, Intel Xeon).", "levels of the glass in the DFT code, once with HSE06 and twice with dielectric-dependent PBE0, 6 runs (107 atoms): 188 to 457 s each on 16 vCPUs (AMD EPYC, Intel Xeon).", "melt and quench of the insulator on the channel with PET-MAD, 10 runs (283 atoms): 1,359 to 3,996 s each on 16 vCPUs (AMD EPYC).", "r²SCAN relaxation of the stack in the DFT code, 10 runs (379 atoms): 207 to 467 s each on 16 vCPUs (AMD EPYC, Intel Xeon)."]}